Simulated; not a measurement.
{"formula": "Ca2Au6Ge", "space_group": "Fm-3m", "property": "electric field gradients and quadrupole couplings", "method": {"name": "r²SCAN", "program": "dft", "known_error": "These runs use's own PAW data, which differ from the ground state's."}, "notes": ["The gradients are for atoms at rest. Vzz is the tensor's principal value of largest size. A coupling is the size of eQVzz/h, for the isotope's tabulated quadrupole moment Q (Stone, IAEA, INDC(NDS)-0833, 2021).", "Spin–orbit coupling is left out, which can move the gradients at and beside Au. In our tests it moved some heavy elements' by next to nothing, and Bi's in Bi₂Se₃ by over half."], "caution": "The crystal's structure or ground state is in some doubt; see the notes after the results.", "structure": {"cell": {"a": 9.122}, "sites": [["Ca", "8c", 0.25, 0.25, 0.25], ["Au", "24e", 0.2766, 0, 0], ["Ge", "4a", 0, 0, 0]], "relaxed_in": "r²SCAN", "starting_structure": "a calculated one from the Alexandria database"}, "values": {"sites": {"Ca": {"Vzz_1e21_V_per_m2": 0.0}, "Au": {"Vzz_1e21_V_per_m2": -14.6, "asymmetry": 0.0, "Vzz_axis": "along ⟨100⟩ (towards a neighbouring Ge)", "isotope": "197Au", "quadrupole_coupling_size_MHz": 193, "highest_NQR_line_MHz": 96.5}, "Ge": {"Vzz_1e21_V_per_m2": 0.0}}}, "ground_state": {"method": "r²SCAN", "program": "dft", "energy_above_hull_meV_per_atom": 89, "magnetic_order": "none"}, "notes_on_the_results": {"notes": ["Among the atoms of Au, Vzz lies along 3 different directions.", "By Löwdin's projections in the DFT code, Au's d orbitals hold 9.71 electrons, and dxy + dx²−y² − (dxz + dyz)/2 − dz² is +0.07, with z along the axis of Vzz. These counts move charge from anions to cations, so they compare only between sites with like neighbours, and to about 0.03 electron. A positive imbalance makes Vzz more positive, but uneven p orbitals, which aren't counted, often outweigh it.", "The gradient at Au is less sure than the known error says. Those of linear gold(I) were 11 to 38% too small, and those of square-planar gold(III) up to 1.9 mm/s off, most of all where the measured one is near zero.", "The remaining notes are on the crystal's structure and ground state.", "Another structure of this formula, one from Alexandria in space group P-3m1, lies 57 meV per atom below the crystal."]}, "run_times": {"this_property": ["r²SCAN single point with electric field gradients (9 atoms, 13×13×13 k-mesh): 57 s on 4 vCPUs (Intel Xeon).", "r²SCAN single point with electric field gradients on a coarser k-mesh as a check (9 atoms, 1,024 k-points): 35 s on 4 vCPUs (Intel Xeon).", "r²SCAN single point (9 atoms, 8×8×8 k-mesh): 15 s on 4 vCPUs (Intel Xeon).", "Together these used 7.1 vCPU-minutes."]}}